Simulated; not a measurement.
{"formula": "SrYAlS4", "space_group": "P2_1/m", "property": "electric field gradients and quadrupole couplings", "method": {"name": "r²SCAN", "program": "dft", "known_error": "In our tests on 74 crystals, 83 quadrupole couplings of various elements lay typically 10% from the measured ones, and within 25% four times in five, though small ones can be far off."}, "notes": ["The gradients are for atoms at rest. Vzz is the tensor's principal value of largest size. A coupling is the size of eQVzz/h, for the isotope's tabulated quadrupole moment Q (Stone, IAEA, INDC(NDS)-0833, 2021). A site's number counts its element's sites in the structure's order.", "The remaining notes are on the crystal's structure and ground state.", "The gap in r²SCAN is typically 20 to 30% too narrow, by our tests."], "caution": "Some of these results are doubtful; see the notes after them.", "values": {"sites": {"Sr": {"Vzz_1e21_V_per_m2": -4.33, "asymmetry": 0.62, "isotope": "87Sr", "quadrupole_coupling_size_MHz": 31.9, "highest_NQR_line_MHz": 5.15}, "Y": {"Vzz_1e21_V_per_m2": 7.43, "asymmetry": 0.72}, "Al": {"Vzz_1e21_V_per_m2": 0.91, "asymmetry": 0.63, "Vzz_axis": "along b", "isotope": "27Al", "quadrupole_coupling_size_MHz": 3.23, "highest_NQR_line_MHz": 0.909}, "S1": {"Vzz_1e21_V_per_m2": 3.63, "asymmetry": 0.39, "isotope": "33S", "quadrupole_coupling_size_MHz": 6.1, "highest_NQR_line_MHz": 3.13}, "S2": {"Vzz_1e21_V_per_m2": 3.29, "asymmetry": 0.28, "isotope": "33S", "quadrupole_coupling_size_MHz": 5.52, "highest_NQR_line_MHz": 2.79}, "S3": {"Vzz_1e21_V_per_m2": 1.74, "asymmetry": 0.87, "isotope": "33S", "quadrupole_coupling_size_MHz": 2.91, "highest_NQR_line_MHz": 1.63}}}, "structure": {"cell": {"a": 6.511, "b": 6.645, "c": 8.015, "beta": 107.18}, "sites": [["Sr", "2e", 0.2481, 0.25, 0.4388], ["Y", "2e", 0.28, 0.25, 0.947], ["Al", "2e", 0.7407, 0.25, 0.8196], ["S", "2e", 0.9403, 0.25, 0.6399], ["S", "2e", 0.9482, 0.25, 0.0919], ["S", "4f", 0.4983, 0.0024, 0.2292]], "relaxed_in": "r²SCAN", "starting_structure": "a calculated one from the Alexandria database"}, "ground_state": {"method": "r²SCAN", "program": "dft", "energy_above_hull_meV_per_atom": 67, "magnetic_order": "none"}, "notes_on_the_results": {"notes": ["By Löwdin's projections, Al's p orbital along the axis of Vzz holds 0.56 electrons, and the two across it 0.59 each on average. These counts move charge from anions to cations, so they compare only between sites with like neighbours, and to about 0.03 electron. In our tests an imbalance of under 0.2 electron followed the gradient poorly.", "Where the asymmetry is near 1, Vzz's sign and axis say little."]}, "run_times": {"this_property": ["r²SCAN single point with electric field gradients (14 atoms, 120 k-points): 18 s on 4 vCPUs (AMD EPYC).", "r²SCAN single point (14 atoms, 120 k-points): 19 s on 4 vCPUs (AMD EPYC).", "Together these used 2.5 vCPU-minutes."]}}